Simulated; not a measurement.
{"property": "formation energy and charge levels of a defect in a 2D semiconductor or insulator", "host": "monolayer InSe (GaSe type)", "formula": "InSe", "defect": "Ga on a site of In", "symbol": "Ga_In", "series": ["Atoms on a site of In, in monolayer InSe, with what is put in changing", "Monolayers with Ga on the site of a cation, with the host changing"], "method": "Plane-wave PAW DFT in our DFT code, on a free-standing monolayer that repeats only in its plane, with no symmetry and no vibrations. r²SCAN+rVV10 made 62 rough relaxations in a cell of 36 sites at one k-point, from different sites, remade bonds, random moves and net spins, and from the lowest neutral shapes among 120 relaxations in the learned potential PET-MAD and in another. r²SCAN+rVV10 relaxed the lowest few at each charge in the main cell of 144 sites at Γ, and HSE06, which has no dispersion here, relaxed the lowest few of those, and each charge's shape at the next. r²SCAN+rVV10 also tried HSE06's lowest. rev-vdW-DF2 relaxed only r²SCAN+rVV10's lowest, or failing that HSE06's. Each of these three functionals has its own lattice, which is held. Forces were brought under 0.025 eV/Å. The charges from −2 to +2 were tried. The screened hybrid is a single point on HSE06's structure. It is r²SCAN with a share of exact exchange that follows the sheet's calculated screening, from 14% at short range to 100% at long range. Spin–orbit coupling is only in the values that name it, which are single points with any moment along the normal. Each listed charge's lowest state in the main cell was tested by our DFT code's search for lower electronic states. A charged cell is corrected to a lone defect by our own form of the dielectric-slab correction (after Komsa and others, Phys. Rev. X 4, 031044), with r²SCAN+rVV10's static polarisabilities and the far atoms' potentials.", "lab_check_and_known_error": "This kind missed its lab check for levels, sites and ionisation energies, and passed it for the type of doping. The levels were measured by tunnelling in Mo and W dichalcogenides on substrates, while these sheets are free, and are themselves uncertain by 0.1 to 0.35 eV. With spin–orbit shifts added, HSE06's one-electron levels missed 21 measured depths by 0.30 eV on average (14% of the gap, against a mark of 10%), mostly by being shallower, and ordered 87% of clearly different pairs rightly. Its charge transition levels missed 12 by 0.29 eV (15%), the screened hybrid's by 0.27 (14%), and both ordered only 55% rightly. HSE06 had the measured type of doping in 24 of 26 cases, and the site, shape or spin in 10 of 14, some of them measured on thicker crystals, and two hosts' ionisation energies missed by 3% on average. Before doubtful measurements were set aside those were 25 of 29, 10 of 15 and, for three hosts, 6%. No formation energy was checked against a measurement. In r²SCAN+rVV10, and mostly in Mo and W dichalcogenides, a cell about twice as large moved formation energies and levels by 0.02 eV on average (under 1% of the mean energy or gap), though a shallow carrier's can move by 0.2. In that functional VASP repeated 49 formation energies to 0.02 eV on average (0.7% of their mean size), and 99 levels to under 0.01 eV (0.3% of the gap). In 59 cases from across this kind, a search with three times the starts found an HSE06 state that was over 0.1 eV lower (4% of a typical gap) at 10 of 195 charges, by up to 0.85 eV, though at none in a Mo or W dichalcogenide.", "definitions": "A defect counts as named while its guests stay near their sites and no other atom leaves its own by most of a bond. Other defects of the same atoms, such as swaps, weren't searched in full. Charge transition levels are thermodynamic, between the lowest shapes and spins found at each charge, and include the weakly screened energy of charging a sheet in vacuum. Of the band gaps, only the screened hybrid's and G₀W₀'s have that energy too, so a level just beyond another method's edge (a negative depth) can be inside a free sheet's gap. The screened hybrid's depths can be a few tenths of an eV too large, as its gap is mostly wider than G₀W₀'s and lacks spin–orbit coupling. A substrate or a dielectric would narrow the gap, and make donors and acceptors shallower. A carrier spreads over the cell if its mean weight on the outer half of the atoms is over 60% of that on all. A charge that is only such a carrier isn't counted, and a method that doesn't hold a charge has no value for its levels. A defect that is positive at mid-gap acts as a donor, and one that is negative as an acceptor, while a neutral one may still be a deep trap. There two charges are given where a level lies within 0.1 eV, and a neutral defect's spread carrier counts as given up. The screening length is 2π times the in-plane polarisability. One-electron levels are Kohn–Sham eigenvalues above that method's valence band, aligned by the far atoms with no charge correction. They're among the ten bands on either side of the last filled one, less those that spread over the cell. Without spin or spin–orbit coupling each holds two electrons. HSE06's solid reservoirs have r²SCAN+rVV10's cells, which are scaled to its own minimum unless they hold layers, chains or molecules. In a limit that is rich in one of the host's elements, the monolayer sets the other's, and no further compound is considered. A method in which the monolayer is unstable against its elements has no such limits. Heights count from the bent sheet, and nearest atoms are in Å from the defect's middle, with z along the normal. Moments are Hirshfeld's. A small v is a vacancy.", "notes": ["At the charge -1, r²SCAN+rVV10 didn't hold a further electron at the defect.", "At the charge -2, r²SCAN+rVV10 didn't hold a further electron at the defect.", "In the screened hybrid the charge +1 isn't listed as stable, since it's the lowest only at Fermi levels where the perfect sheet itself traps carriers, or within 0.05 eV of those."], "host_values": {"lattice_constants_Å": {"HSE06": [4.039], "r²SCAN+rVV10": [4.007], "rev-vdW-DF2": [4.049]}, "bonds_in_HSE06_Å": {"In–Se": [2.65], "In–In": [2.8]}, "band_gap_eV": {"HSE06": 2.27, "screened hybrid": 3.18, "r²SCAN+rVV10": 2.07, "rev-vdW-DF2": 1.46, "r²SCAN+rVV10 with spin–orbit coupling": 2.05, "G₀W₀ from r²SCAN, on HSE06's structure": 3.02}, "valence_band_from_the_vacuum_eV": {"HSE06": -6.43, "screened hybrid": -6.95, "r²SCAN+rVV10": -6.27, "rev-vdW-DF2": -6.16, "r²SCAN+rVV10 with spin–orbit coupling": -6.24}, "static_screening_length_in_r²SCAN+rVV10_Å": 40.1, "carriers_trapped_by_the_perfect_sheet": {"about": "In the same cells and methods, the sheet with no defect was searched for a pair of holes or of electrons that traps itself, from joined atoms and broken bonds, and in HSE06 for a single carrier, from a few distortions. A positive depth means that they are lower trapped than in the band, and a negative one that the state is metastable. No barrier to trapping was calculated, and none of this was checked against a measurement.", "states": [{"carriers": "a hole", "structure_in_HSE06": "No bond is made or broken. The largest moment is 0.09 μB, on Se.", "transition": "(+1/0)", "above_the_valence_band_eV": {"HSE06": -0.24, "screened hybrid": 0.2}}, {"carriers": "two holes", "structure_in_HSE06": "One In lies 1.09 Å outwards from a site of In, with 3 Se at 2.52 Å. One In lies 1.09 Å outwards from a site of In, with 3 Se at 2.52 Å. Those two sites are 2.80 Å apart, one above the other.", "transition": "(+2/0)", "above_the_valence_band_eV": {"HSE06": -0.41, "screened hybrid": -0.05, "r²SCAN+rVV10": -0.74}}]}, "formation_energy_eV_per_formula_unit": {"HSE06": -1.29, "r²SCAN+rVV10": -1.2, "rev-vdW-DF2": -0.89}}, "formation_energy_when_neutral_eV": {"from solid Ga (Cmce) and solid In (I4/mmm)": {"HSE06": -0.04, "r²SCAN+rVV10": 0.03, "rev-vdW-DF2": -0.09}, "on the two limits": "They are lower bounds, since a guest's own compounds with the host's elements may form first, which can raise them by several eV.", "In-rich, with Ga from solid Ga (Cmce)": {"HSE06": -0.04, "r²SCAN+rVV10": 0.03, "rev-vdW-DF2": -0.09}, "Se-rich, with Ga from solid Ga (Cmce)": {"HSE06": -1.33, "r²SCAN+rVV10": -1.17, "rev-vdW-DF2": -0.98}}, "charge_with_the_Fermi_level_at_mid_gap": {"HSE06": "0", "screened hybrid": "0", "r²SCAN+rVV10": "0", "rev-vdW-DF2": "0"}, "charges_stable_within_the_gap": {"HSE06": [0], "screened hybrid": [0]}, "charge_transition_levels": [{"transition": "(+2/+1)", "caution": "Some of these results are doubtful; see the notes after them.", "from_the_vacuum_eV": {"HSE06": -6.9, "screened hybrid": -7.12, "r²SCAN+rVV10": -7.31, "rev-vdW-DF2": -7.27, "r²SCAN+rVV10 with spin–orbit coupling": -7.32}, "above_the_valence_band_eV": {"HSE06": -0.47, "screened hybrid": -0.18, "r²SCAN+rVV10": -1.04, "rev-vdW-DF2": -1.11, "r²SCAN+rVV10 with spin–orbit coupling": -1.08}, "below_the_conduction_band_eV": {"HSE06": 2.74, "screened hybrid": 3.36, "r²SCAN+rVV10": 3.11, "rev-vdW-DF2": 2.57, "r²SCAN+rVV10 with spin–orbit coupling": 3.13}, "notes_on_the_results": {"caution": ["In HSE06 and the screened hybrid the perfect sheet's own level for trapped holes is deeper than this one or within 0.2 eV of it, so in this step the defect holds them little better, if at all. At the charge +2 the carrier is lower when spread over the cell in r²SCAN+rVV10, where a higher state that holds it is counted."]}}, {"transition": "(+1/0)", "from_the_vacuum_eV": {"HSE06": -6.64, "screened hybrid": -6.7, "r²SCAN+rVV10": -6.53, "rev-vdW-DF2": -6.43, "r²SCAN+rVV10 with spin–orbit coupling": -6.51}, "above_the_valence_band_eV": {"HSE06": -0.2, "screened hybrid": 0.24, "r²SCAN+rVV10": -0.26, "rev-vdW-DF2": -0.27, "r²SCAN+rVV10 with spin–orbit coupling": -0.27}, "below_the_conduction_band_eV": {"HSE06": 2.47, "screened hybrid": 2.93, "r²SCAN+rVV10": 2.33, "rev-vdW-DF2": 1.73, "r²SCAN+rVV10 with spin–orbit coupling": 2.32}, "notes_on_the_results": {"caution": ["In HSE06 and the screened hybrid the perfect sheet's own level for trapped holes is deeper than this one or within 0.2 eV of it, so in this step the defect holds them little better, if at all."]}}], "agreement_of_the_methods": "HSE06, r²SCAN+rVV10 and rev-vdW-DF2 all put the formation energy from the elements within 0.15 eV of zero. HSE06, screened hybrid, r²SCAN+rVV10 and rev-vdW-DF2 agree on its charge at mid-gap. From the vacuum, the 4 functionals' (+2/+1) levels span 0.41 eV, or 18% of HSE06's gap. From the vacuum, the 4 functionals' (+1/0) levels span 0.27 eV, or 12% of HSE06's gap.", "states": [{"charge": 2, "method": "HSE06", "net_spin_μB": 0, "structure": "One Ga lies 1.06 Å outwards from a site of In, with 3 Se at 2.34 Å. From it, that site's other neighbours are 1 In at 4.86 Å.", "Bader_charges_e": ["Ga +1.07"], "one_electron_levels_in_the_gap_eV": {"HSE06": ["1.99: empty, 55% on Se, 41% on In", "2.14: empty, 50% on Se, 35% on In, 15% on Ga"], "r²SCAN+rVV10 with spin–orbit coupling": ["1.48 (×2): empty", "1.81 (×2): empty", "2.03 (×2): empty"]}, "charge_correction_eV": 2.76, "nearest_atoms": ["Ga 0.00 0.00 2.33", "Se 0.00 2.33 2.59", "Se 2.02 -1.16 2.59", "Se -2.02 -1.16 2.59", "In 0.00 0.00 -2.53", "In -2.12 3.51 1.36", "In 1.98 -3.59 1.36"], "next_states_found": [{"higher_by_eV": {"HSE06": 0.43}, "net_spin_μB": 0, "structure": "One Ga lies on a site of In, with 3 Se at 2.44 Å and 1 In at 2.73 Å."}]}, {"charge": 1, "method": "HSE06", "net_spin_μB": 1, "structure": "One Ga lies 0.06 Å outwards from a site of In, with 3 Se at 2.44 Å and 1 In at 2.76 Å.", "largest_moments_μB": ["In 0.10", "Se 0.10", "Se 0.10", "Se 0.10", "Se 0.09", "Se 0.09", "Se 0.09"], "Bader_charges_e": ["Ga +0.80"], "one_electron_levels_in_the_gap_eV": {"HSE06": ["0.28: down, empty, 64% on Se, 26% on In, 10% on Ga"], "r²SCAN+rVV10 with spin–orbit coupling": ["0.06: empty"]}, "charge_correction_eV": 0.68, "nearest_atoms": ["Ga 0.00 0.00 1.43", "Se -1.92 -1.11 2.43", "Se 0.00 2.22 2.43", "Se 1.93 -1.11 2.43", "In 0.00 0.00 -1.33", "In -4.09 0.05 1.36", "In -2.00 -3.56 1.36", "In 4.09 0.05 1.36", "In 2.09 3.52 1.36", "In -2.09 3.52 1.36", "In 2.00 -3.56 1.36"]}, {"charge": 0, "method": "HSE06", "net_spin_μB": 0, "structure": "One Ga lies on a site of In, with 3 Se at 2.48 Å and 1 In at 2.66 Å.", "Bader_charges_e": ["Ga +0.76"], "one_electron_levels_in_the_gap_eV": {"HSE06": ["0.03: filled, 66% on Se, 30% on In"], "r²SCAN+rVV10 with spin–orbit coupling": ["0.03 (×2): filled"]}, "nearest_atoms": ["Ga 0.00 0.00 1.36", "Se 0.00 2.19 2.52", "Se -1.90 -1.09 2.52", "Se 1.90 -1.09 2.52", "In 0.00 0.00 -1.29", "In 1.99 -3.49 1.36", "In -2.03 3.47 1.36", "In 2.02 3.47 1.36", "In -4.02 0.02 1.36", "In -1.99 -3.49 1.36", "In 4.02 0.02 1.36"]}], "run_times": ["r²SCAN+rVV10 single point in our DFT code (36 atoms): 12 s on 4 vCPUs (AMD EPYC).", "r²SCAN+rVV10 rough relaxations of the search, up to eight in turn, in our DFT code, 14 runs (36 atoms): 25 to 744 s each on 4 vCPUs (AMD EPYC, Intel Xeon).", "relaxations with a learned potential, and not DFT (36 atoms): 2 s on one shared H100.", "relaxations with the learned potential PET-MAD, and not DFT (36 atoms): 39 s on 16 vCPUs (Intel Xeon).", "r²SCAN+rVV10 single point in our DFT code, 5 runs (144 atoms): 79 to 228 s each on 16 vCPUs (AMD EPYC, Intel Xeon).", "r²SCAN+rVV10 relaxation in our DFT code, 10 runs (144 atoms): 141 to 1,022 s each on 16 vCPUs (AMD EPYC, Intel Xeon).", "HSE06 single point in our DFT code (144 atoms): 15 s on one H200.", "HSE06 relaxation in our DFT code, 5 runs (144 atoms): 279 to 1,794 s each on 16 vCPUs (AMD EPYC, Intel Xeon).", "HSE06 relaxation in our DFT code (144 atoms): 27 s on one H200.", "HSE06 search for a lower electronic state in our DFT code (144 atoms): 957 s on 32 vCPUs (Intel Xeon).", "r²SCAN+rVV10 search for a lower electronic state in our DFT code, 3 runs (144 atoms): 343 to 586 s each on 16 vCPUs (AMD EPYC, Intel Xeon).", "screened hybrid single point in our DFT code (144 atoms): 53 s on one H200.", "screened hybrid single point with a search for a lower electronic state in our DFT code (144 atoms): 1,767 s on 32 vCPUs (AMD EPYC).", "rev-vdW-DF2 single point in our DFT code (144 atoms): 48 s on 16 vCPUs (AMD EPYC).", "rev-vdW-DF2 relaxation with a search for a lower electronic state in our DFT code, 3 runs (144 atoms): 114 to 395 s each on 16 vCPUs (AMD EPYC).", "r²SCAN+rVV10 spin–orbit single point in our DFT code (144 atoms): 18 s on one H200.", "r²SCAN+rVV10 spin–orbit single point with a search for a lower electronic state in our DFT code (144 atoms): 374 s on 32 vCPUs (Intel Xeon).", "HSE06 search for a lower electronic state in our DFT code, 2 runs (144 atoms): 43 to 52 s each on one H200.", "screened hybrid single point with a search for a lower electronic state in our DFT code, 2 runs (144 atoms): 71 to 177 s each on one H200.", "r²SCAN+rVV10 spin–orbit single point with a search for a lower electronic state in our DFT code, 2 runs (144 atoms): 17 to 47 s each on one H200."]}